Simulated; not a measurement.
{"formula": "Ca3Pd4Ga4", "space_group": "I-43m", "property": "relaxed structure and formation energy", "method": {"name": "r²SCAN", "program": "dft", "known_error": "On alloys and other crystals with few anions or none in our tests, it missed measured formation enthalpies by 0.05 eV per atom and volumes by 1.5% on average. Its competing phases and elements may have used any of our builds. Put on one zero, their energies agreed within 0.13 meV per atom in nine of ten, but about one magnetic run in fifty ended in another state."}, "notes": ["A learned potential took the relaxation's first steps, and DFT finished it. No distortion of lower symmetry was looked for, except any that an order of spins or orbitals brings, so the crystal may be unstable against one.", "The hull is built from a list of measured and predicted phases of these elements, in the same method. Most of those were relaxed by a learned potential and then loosely by DFT, which in a few left the potential's cell as it was.", "In our tests the cohesive energies of 22 transition metals missed by 0.4 eV per atom on average, and a compound carries its elements' errors in proportion.", "The states at the Fermi level are averaged over about 0.1 eV.", "The formation energy is relative to fcc Ca, fcc Pd (ferromagnetic in r²SCAN, unlike the real metal; the moments lower that metal by about 10 meV per Pd atom) and α-Ga.", "Our list of phases has no other structure of this formula, so none was compared."], "values": {"formation_energy_eV_per_atom": -0.747, "energy_above_hull_meV_per_atom": 27, "cohesive_energy_eV_per_atom": 3.84, "band_gap_eV": 0.0, "states_at_fermi_level_per_eV_per_atom": 0.24, "unenhanced_sommerfeld_coefficient_mJ_per_K2_per_mol_of_atoms": 0.58, "density_g_per_cm3": 6.0, "volume_Å3_per_atom": 20.75, "magnetic_order": "none", "dimensions_of_bonding": 3, "is_polar": false, "nearest_neighbours_Å": {"Pd–Ga": 2.38, "Ca–Ga": 3.15}, "neighbours": {"Ca": "8 Ga (4 at 3.15 and 4 at 3.70 Å), 4 Pd at 3.17 Å and 4 Ca at 3.85 Å", "Pd": "4 Ga (1 at 2.38 and 3 at 2.54 Å), 3 Pd at 2.93 Å and 3 Ca at 3.17 Å", "Ga": "4 Pd (1 at 2.38 and 3 at 2.54 Å) and 6 Ca (3 at 3.15 and 3 at 3.70 Å)"}, "lowest_mixture_of_other_formulas": [{"formula": "CaPdGa", "space_group": "Pnma", "share_of_atoms": 0.455, "formation_energy_eV_per_atom": -0.773, "structure_is_by_analogy": true}, {"formula": "CaPd3Ga2", "space_group": "Imma", "share_of_atoms": 0.364, "formation_energy_eV_per_atom": -0.818, "structure_is_from": "our own calculations"}, {"formula": "Ca2PdGa3", "space_group": "Cm", "share_of_atoms": 0.182, "formation_energy_eV_per_atom": -0.694, "structure_is_from": "Alexandria"}], "energy_above_that_mixture_meV_per_atom": 27}, "structure": {"cell": {"a": 7.699}, "sites": [["Ca", "6b", 0, 0.5, 0.5], ["Pd", "8c", 0.1344, 0.1344, 0.1344], ["Ga", "8c", 0.313, 0.313, 0.313]], "relaxed_in": "r²SCAN", "before_relaxation": {"source": "a calculated one from the Alexandria database", "space_group": "I-43m", "cell": {"a": 7.771}, "sites": [["Ca", "6b", 0, 0.5, 0.5], ["Pd", "8c", 0.1349, 0.1349, 0.1349], ["Ga", "8c", 0.3135, 0.3135, 0.3135]]}}, "notes_on_the_results": {"notes": ["The relaxed crystal is itself among the listed phases, one built by analogy with a form of Ca₃Ni₄Ga₄.", "No lower state came from starting with parallel spins.", "Its electrons could fill whole bands, but these overlap the next by at least 0.98 eV."]}, "run_times": {"relaxation_and_ground_state": ["The learned potential PET-MAD, first guess at the structure, which DFT may not use (11 atoms): 14 s on 4 vCPUs (AMD EPYC).", "r²SCAN single point, 5 runs (11 atoms): from 9 s (6×6×6 k-mesh, light settings) to 18 s (8×8×8 k-mesh) on 4 vCPUs (AMD EPYC), summing to 68 s.", "r²SCAN relaxation (11 atoms, 6×6×6 k-mesh, 3 steps): 17 s on 4 vCPUs (AMD EPYC).", "r²SCAN single point with band energies (11 atoms, 6×6×6 k-mesh, bands at 50 k-points): 22 s on 4 vCPUs (AMD EPYC).", "Together these used 8.1 vCPU-minutes."]}}